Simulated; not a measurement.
{"formula": "Ga9As8N", "space_group": "P31m", "property": "band gap", "method": {"name": "HSE06, without phonons or spin–orbit coupling, but for the values that name the coupling", "program": "dft"}, "notes": ["Whether the gap is direct is left open, since the calculated cell is nearly 9 copies of a smaller one, whose bands it folds together.", "The change that spin–orbit coupling makes to the gap is from HSE06 made self-consistent with it.", "In our tests on 16 gaps under 4 eV, HSE06 with the coupling was 0.2 eV narrower than measured on average, and it can be 1 eV narrower in an ionic crystal."], "caution": "Some of these results are doubtful; see the notes after them.", "values": {"band_gap_eV": 0.35, "gap_type": null, "least_direct_gap_eV": null, "band_gap_with_spin_orbit_eV": 0.24}, "structure": {"cell": {"a": 6.78, "c": 9.589}, "sites": [["Ga", "1a", 0, 0, 0], ["Ga", "2b", "1/3", "2/3", 0.0352], ["Ga", "3c", 0.2862, 0, 0.7153], ["Ga", "3c", 0.6708, 0, 0.3687], ["As", "2b", "1/3", "2/3", 0.7848], ["As", "3c", 0.3308, 0, 0.4594], ["As", "3c", 0.6736, 0, 0.1133], ["N", "1a", 0, 0, 0.786]], "relaxed_in": "r²SCAN", "starting_structure": "a calculated one from the Open Quantum Materials Database"}, "ground_state": {"method": "r²SCAN", "program": "dft", "energy_above_hull_meV_per_atom": 87, "band_gap_eV": 0.0, "magnetic_order": "none"}, "notes_on_the_results": {"notes": ["In so narrow a gap the coupling may have inverted the bands, which this calculation doesn't check.", "The remaining notes are on the crystal's structure and ground state.", "The ground state's bands, in r²SCAN, touch or overlap only slightly, and that functional can close a real gap."], "on_the_method": {"known_error": "In our tests on 27 semiconductors to which it gave under 1 eV, HSE06 missed the measured gap by 0.2 eV on average."}}, "run_times": {"this_property": ["HSE06 single point with band energies, 10 runs (18 atoms): from 33 s (12 k-points, bands at 1 k-point) to 2.0 min (48 k-points, bands at 3 k-points) on 16 vCPUs (AMD EPYC), summing to 10 min.", "r²SCAN+SOC single point with band energies (18 atoms, 81 k-points, with a search for the band edges over many further k-points): 69 s on 16 vCPUs (AMD EPYC).", "HSE06+SOC single point with band energies, 3 runs (18 atoms, 3×3×3 k-mesh): from 9.1 min (bands at 1 k-point) to 12 min (bands at 3 k-points) on 16 vCPUs (AMD EPYC), summing to 33 min.", "Together these used 12 vCPU-hours."]}}